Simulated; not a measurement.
{"formula": "Ca3PdGa2", "space_group": "Pnma", "property": "plasma frequency and Fermi velocity", "method": {"name": "r²SCAN", "program": "The DFT code and BoltzTraP2 26.3.1", "known_error": "In our tests on 28 metals, its plasma frequencies missed the measured ones by 13% in the median and were mostly too high, most of all in the magnets Fe and FeSn, at 1.7 and 2.6 times the measured."}, "notes": ["BoltzTraP2 interpolated the bands from 435 irreducible k-points. The sums over the Fermi surface are at 300 K, without spin–orbit coupling. The plasma frequency is Drude's, unscreened. All electrons are taken to have one mean free path λ, which isn't calculated. Correlations that make electrons heavier are left out."], "values": {"plasma_frequency_eV": 2.91, "rms_fermi_velocity_1e5_m_per_s": 3.66, "resistivity_times_mean_free_path_1e-16_ohm_m2": 22.6, "lowest_plasma_frequency_eV": 1.98, "highest_plasma_frequency_eV": 4.18, "resistivity_times_mean_free_path_along_best_axis_1e-16_ohm_m2": 11.5, "resistivity_times_mean_free_path_along_worst_axis_1e-16_ohm_m2": 44.4}, "structure": {"cell": {"a": 12.046, "b": 4.372, "c": 11.85}, "sites": [["Ca", "4c", 0.0553, 0.25, 0.1188], ["Ca", "4c", 0.2118, 0.25, 0.8034], ["Ca", "4c", 0.3866, 0.25, 0.0579], ["Pd", "4c", 0.1219, 0.25, 0.369], ["Ga", "4c", 0.2944, 0.25, 0.4997], ["Ga", "4c", 0.4691, 0.25, 0.8041]], "relaxed_in": "r²SCAN", "starting_structure": "a calculated one from the Alexandria database"}, "ground_state": {"method": "r²SCAN", "program": "dft", "energy_above_hull_meV_per_atom": 58, "magnetic_order": "none"}, "notes_on_the_results": {"notes": ["The plasma frequency is 4.18 eV along b, 2.02 along a and 1.98 along c, with a root mean square of 2.91. On their own k-mesh, these sums have 0.63 states per eV and atom at the Fermi level.", "The resistivity times λ is 11.5 × 10⁻¹⁶ Ω m² along b, 43.2 along a and 44.4 along c, with a harmonic mean of 22.6."]}, "run_times": {"this_property": ["r²SCAN single point with band energies, 7 runs (24 atoms, 84 k-points): from 13 s (bands at 32 k-points) to 2.4 min (bands at 435 k-points) on 16 vCPUs, summing to 8.3 min.", "BoltzTraP2, band interpolation and Boltzmann transport, 4 runs (24 atoms, 16 bands): from 5 s (32 irreducible k-points) to 9 s (435 irreducible k-points) on 4 vCPUs (AMD EPYC), summing to 26 s.", "Together these used 2.2 vCPU-hours."]}}